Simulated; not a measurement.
{"formula": "AgCuS", "space_group": "Cmcm", "property": "point defect", "of": {"defect": "Sr on Ag's site"}, "method": {"name": "r²SCAN supercell at one k-point, searched from several starting structures in PBEsol, corrected for its size, and set against HSE06's band edges", "program": "VASP 6.6.1, with our DFT code for the band edges and the permittivity, and pydefect 0.10.1 for the correction"}, "notes": ["Only the nearest neighbours are listed, so longer bonds may be left out.", "The remaining notes are on the crystal's structure and ground state.", "r²SCAN puts Cu's and Ag's filled d levels too high, so such a compound's gap is typically 0.6 to 1.1 eV too narrow, and can close."], "caution": "Some of these results are doubtful; see the notes after them.", "values": {"stable_charges": null, "transition_levels": null, "formation_energy_with_fermi_level_at_valence_band_top_eV": null, "formation_energy_with_fermi_level_in_mid_gap_eV": null}, "structure": {"cell": {"a": 3.93, "b": 6.767, "c": 8.273}, "sites": [["Ag", "4a", 0, 0, 0], ["Cu", "4c", 0, 0.4708, 0.25], ["S", "4c", 0, 0.8072, 0.25]], "relaxed_in": "r²SCAN", "starting_structure": "a measured one from the Crystallography Open Database"}, "ground_state": {"method": "r²SCAN", "program": "our DFT code", "energy_above_hull_meV_per_atom": 17, "magnetic_order": "none"}, "notes_on_the_results": {"notes": ["Charges from +1 to −1 were calculated, in a supercell of 48 atoms whose images lie 10.4 Å apart. There, at one mean-value k-point, away from Γ, VASP relaxed ten defect structures with PBEsol, and then, with r²SCAN, the best at each charge that the defect held. A relaxation stops, often at its first step in the second functional, once it is predicted to gain under 4 meV more in the first or 8 meV in the second, and that gain is counted. One that runs out of steps may have up to 50 meV left. The size correction (after Kumagai and Oba) uses a static permittivity of 11.0 to 13.0 by axis, from our DFT code's perturbation theory with r²SCAN. That functional gives this crystal a direct gap of only 0.43 eV, so the permittivity is a rough one, from a coarse k-mesh that avoids the points of high symmetry.", "The band edges are HSE06's, by our DFT code, 1.0 eV apart. Aligned by the mean electrostatic potential, HSE06's valence-band top lies 0.65 eV below r²SCAN's, and its conduction-band bottom 0.04 eV below r²SCAN's, whose gap is 0.42 eV with the supercell's settings. Unless it is said below, a deep level stays put while those edges move, so its depth changes by that edge's shift.", "The defect's levels aren't settled, since at a charge of −1 the whole cell rearranged. Started from the same rearrangement, the perfect supercell gains nothing that matters in PBEsol, so the rearrangement is the defect's own, and reaches too far for this cell.", "The study goes on without counting those runs of the defect, so none of the numbers below is settled. That leaves no calculated state at a charge of −1, though one there may be stable. It may lie far lower, so any formation energy below may be far too high, and any charge beyond those that were calculated is a guess. As the Fermi level rises through the gap, the defect's charge goes from +1 to 0. (+1/0) lies 0.91 eV above the valence-band top and 0.12 eV below the conduction-band bottom. At a charge of 0 the electron has a wide orbital made of the band's own states, so that electron's energy is counted from the conduction-band bottom, and moves with it from r²SCAN to HSE06.", "At a charge of +1, it has 4 S at 2.79 to 3.07 Å and 5 Cu at 3.03 to 3.29 Å, where Ag had 2 S at 2.45 Å and 4 Cu at 2.86 Å, and lies 0.6 Å off the site. At a charge of 0, with one unpaired electron, it has 4 S at 2.81 to 3.12 Å and 5 Cu at 3.07 to 3.43 Å, where Ag had 2 S at 2.45 Å and 4 Cu at 2.86 Å, and lies 0.4 Å off the site.", "Formation energy, not settled: 2.08 eV with the Fermi level in mid-gap (1.57 eV at the valence-band top and 2.48 eV at the conduction-band bottom), under the conditions of growth that favour the defect most, with chemical potentials, counted from the elements at 0 K, of −4.51 eV for Sr and 0.00 eV for Ag, in equilibrium with elemental Ag, solid Cu₃S₂ (structure by analogy), solid CuS from our own calculations and solid SrS from the Materials Project. These energies put the crystal 17 meV per atom above its competing phases of other formulas, which is within the functional's error, so it is taken as level with them, which narrows the chemical potentials' range or fixes them.", "At a charge of −1 at least one starting structure didn't settle, or rearranged the whole cell, and is left out.", "These further numbers aren't settled. A state at a charge of −1 isn't counted, since the whole cell rearranged. If it is counted, then by r²SCAN's own states, at +1, 0 and −1, (+1/−1) lies 0.28 eV below the conduction-band bottom.", "Another form of this crystal is 1 meV per atom lower, so this one may be unstable to a distortion that this supercell can't hold.", "The remaining notes are on the crystal's structure and ground state.", "The crystal's relaxation began in space group Cmc2_1 with 6 atoms in the primitive cell, and ended within 0.03 Å of the higher symmetry of space group Cmcm."], "on_the_method": {"known_error": "Twenty donors' levels were 0.15 eV from measured ones on average, but the seven deeper than 0.1 eV were 0.4 off and the worst 1.4; formation energies were 0.5 eV off for Schottky and Frenkel pairs, nearly all in halides, and a like calculation of neutral oxygen vacancies was 0.8 eV off."}}, "run_times": {"this_property": ["Our DFT code, r²SCAN single point, 2 runs (6 atoms): 13 s (108 k-points) and 27 s (384 k-points) on 4 vCPUs (Intel Xeon).", "Our DFT code, HSE06 single point with band energies (6 atoms, 144 k-points, bands at 4 k-points): 51 s on 16 vCPUs (Intel Xeon).", "Our DFT code, r²SCAN single point with band energies (6 atoms, 180 k-points, bands at 4 k-points): 16 s on 4 vCPUs (Intel Xeon).", "Our DFT code, r²SCAN DFPT permittivity and Born charges with their ground state (6 atoms, 108 k-points): 10 min on 4 vCPUs (Intel Xeon).", "Our DFT code, r²SCAN DFPT Γ-point phonons with their ground state (6 atoms, 108 k-points): 4.6 min on 16 vCPUs (Intel Xeon).", "pydefect, finite-size charge corrections, 10 runs: 2 to 3 s each on 4 vCPUs (AMD EPYC), summing to 24 s.", "Its runs, timed or not, include those on the perfect crystal, and any on an element, but not those behind its hull of competing phases."]}}